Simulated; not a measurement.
{"formula": "CuNbS3", "space_group": "Pnma", "property": "relaxed structure and formation energy", "method": {"name": "r²SCAN", "program": "dft", "known_error": "On compounds other than oxides and halides in our tests, it missed measured formation enthalpies by 0.06 eV per atom and volumes by 1.6% on average. Its competing phases and elements may have used any of our builds. Put on one zero, their energies agreed within 0.13 meV per atom in nine of ten, but about one magnetic run in fifty ended in another state."}, "notes": ["A learned potential took the relaxation's first steps, and DFT finished it. No distortion of lower symmetry was looked for, except any that an order of spins or orbitals brings, so the crystal may be unstable against one.", "The hull is built from a list of measured and predicted phases of these elements, in the same method. Most of those were relaxed by a learned potential and then loosely by DFT, which in a few left the potential's cell as it was.", "In our tests the cohesive energies of 22 transition metals missed by 0.4 eV per atom on average, and a compound carries its elements' errors in proportion.", "A label such as S1 counts that element's sites, in the structure's order.", "The formation energy is relative to fcc Cu, bcc Nb and orthorhombic S₈.", "Our list of phases has no other structure of this formula, so none was compared.", "r²SCAN puts Cu's and Ag's filled d levels too high, so such a compound's gap is typically 0.6 to 1.1 eV too narrow, and can close."], "caution": "Some of these results are doubtful; see the notes after them.", "values": {"formation_energy_eV_per_atom": -0.896, "energy_above_hull_meV_per_atom": 0, "cohesive_energy_eV_per_atom": 4.73, "band_gap_eV": 0.51, "gap_is_direct": false, "least_direct_gap_eV": 0.54, "density_g_per_cm3": 4.2, "volume_Å3_per_atom": 19.99, "magnetic_order": "none", "dimensions_of_bonding": 3, "is_polar": false, "nearest_neighbours_Å": {"Cu–S": 2.26, "Nb–S": 2.29}, "neighbours": {"Cu": "4 S (1 at 2.26, 1 at 2.27 and 2 at 2.28 Å) and 2 Nb at 2.79 Å [CuS₄ tetrahedron, angles 101 to 115°]", "Nb": "6 S at 2.29 to 2.79 Å and 2 Cu at 2.79 Å [NbS₆ octahedron, uneven bonds, angles 77 to 103°]", "S1": "1 Cu at 2.26 Å and 2 Nb at 2.43 Å", "S2": "1 Cu at 2.27 Å and 3 Nb (2 at 2.54 and 1 at 2.79 Å)", "S3": "2 Cu at 2.28 Å and 1 Nb at 2.29 Å"}, "shortest_distances_of_other_pairs_Å": {"Cu–Cu": 3.51, "Nb–Nb": 3.51}, "lowest_mixture_of_other_formulas": [{"formula": "Cu3NbS4", "space_group": "P-43m", "share_of_atoms": 0.492, "formation_energy_eV_per_atom": -0.715, "structure_is_from": "the Materials Project"}, {"formula": "NbS3", "space_group": "P2_1/m", "share_of_atoms": 0.308, "formation_energy_eV_per_atom": -0.947, "structure_is_from": "the Materials Project"}, {"formula": "CuNb4S8", "space_group": "P1", "share_of_atoms": 0.2, "formation_energy_eV_per_atom": -1.177, "structure_is_from": "our own calculations"}], "energy_above_that_mixture_meV_per_atom": -17}, "structure": {"cell": {"a": 9.542, "b": 3.512, "c": 11.926}, "sites": [["Cu", "4c", 0.2287, 0.25, 0.2132], ["Nb", "4c", 0.3944, 0.25, 0.8657], ["S", "4c", 0.277, 0.25, 0.3988], ["S", "4c", 0.4182, 0.25, 0.0986], ["S", "4c", 0.4157, 0.25, 0.6748]], "relaxed_in": "r²SCAN", "before_relaxation": {"source": "a calculated one from the Open Quantum Materials Database", "space_group": "Pnma", "cell": {"a": 9.534, "b": 3.513, "c": 11.947}, "sites": [["Cu", "4c", 0.2284, 0.25, 0.2156], ["Nb", "4c", 0.3921, 0.25, 0.8701], ["S", "4c", 0.281, 0.25, 0.4033], ["S", "4c", 0.4177, 0.25, 0.0978], ["S", "4c", 0.4194, 0.25, 0.6782]]}}, "notes_on_the_results": {"notes": ["With a gap as narrow as this crystal's, r²SCAN can put the wrong valley lowest, as it does in Ge.", "Through its 4 S, Cu shares edges with 2 Nb, and corners with 2 Cu (Cu–S–Cu 101°) and 3 Nb. Through its 6 S, Nb shares edges with 2 Cu and 4 Nb, and corners with 3 Cu.", "The relaxed crystal is itself among the listed phases, one built by analogy with a form of CuTaS₃.", "No moments survive from a start with parallel spins.", "The band gap is indirect, from a point near k = (0, 0.06, 0) to the zone-boundary point k = (0, 0, 0.5). At their nearest, the two edges' k-points lie 0.28 Å⁻¹ apart. The least direct gap lies at a point near k = (0, 0.07, 0). Here k is in the reciprocal axes of the conventional cell."]}, "run_times": {"relaxation_and_ground_state": ["The learned potential PET-MAD, first guess at the structure, which DFT may not use (20 atoms): 12 s on 4 vCPUs (Intel Xeon).", "r²SCAN single point, 3 runs (20 atoms): from 23 s (24 k-points, spin-polarised) to 29 s (96 k-points) on 4 vCPUs (AMD EPYC), summing to 78 s.", "r²SCAN relaxation (20 atoms, 60 k-points, 6 steps): 16 s on 16 vCPUs (AMD EPYC).", "r²SCAN single point with band energies, 2 runs (20 atoms, 56 k-points): 9 s (bands at 21 k-points) and 14 s (bands at 87 k-points) on 16 vCPUs (AMD EPYC).", "r²SCAN single point with band energies (20 atoms, 56 k-points, bands at 10 k-points): 20 s on 4 vCPUs (AMD EPYC).", "Together these used 18 vCPU-minutes."]}}